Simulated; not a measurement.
{"formula": "C9H6Cu3O9", "space_group": "P2_1/m", "property": "magnetic ground state among collinear orders", "method": {"name": "r²SCAN+rVV10", "program": "dft", "known_error": "On insulators without a U in our tests, it told rightly whether a magnet has a net moment or is an antiferromagnet in 124 of 135, missed measured ordered moments by 0.4 μB on average, and gave an order to 9 of 22 that really have none. Its competing phases and elements may have used any of our builds. Put on one zero, their energies agreed within 0.13 meV per atom in nine of ten, but about one magnetic run in fifty ended in another state."}, "notes": ["The moments are spins alone, and a site's is that within a sphere whose radius is about 0.4 of its atom's shortest bond.", "A label such as Cu1 counts that element's sites, in the structure's order.", "r²SCAN binds monovalent Cu in oxides too weakly against divalent Cu and the metal, by about 0.1 eV for each Cu atom in our test against measurement. So it makes Cu₂O unstable against CuO and Cu, though the real one is stable.", "Without a U, the gap in r²SCAN+rVV10 of a compound with moments on an open d shell can be several times too narrow."], "caution": "Some of these results are doubtful; see the notes after them.", "values": {"magnetic_order": "ferromagnetic", "kind_of_order_is_decided_in_this_method": false, "net_moment_μB_per_formula_unit": 1.0, "magnetisation_T": 0.13, "site_moments_μB": {"Cu1": 0.68, "Cu2": 0.7, "O1": 0.07, "O2": 0.07, "O3": 0.04, "O4": 0.05, "O5": 0.05}, "list_of_orders": [{"order": "spins opposed in none of the Cu1–Cu2 pairs at 3.28 Å, none of the Cu2–Cu2 pairs at 3.35 Å, none of the Cu1–Cu1 pairs at 3.54 Å and all of the Cu2–Cu2 pairs at 6.93 Å", "energy_meV_per_magnetic_atom": -0.2}, {"order": "parallel spins", "energy_meV_per_magnetic_atom": 0}, {"order": "spins opposed in none of the Cu1–Cu2 pairs at 3.28 Å, none of the Cu2–Cu2 pairs at 3.35 Å, all of the Cu1–Cu1 pairs at 3.54 Å and none of the Cu2–Cu2 pairs at 6.93 Å", "energy_meV_per_magnetic_atom": 1.2}, {"order": "spins opposed in all of the Cu1–Cu2 pairs at 3.28 Å, none of the Cu2–Cu2 pairs at 3.35 Å, all of the Cu1–Cu1 pairs at 3.54 Å and all of the Cu2–Cu2 pairs at 6.93 Å", "energy_meV_per_magnetic_atom": 8.1}]}, "structure": {"cell": {"a": 3.539, "b": 14.009, "c": 10.792, "beta": 96.25}, "sites": [["Cu", "2a", 0, 0, 0], ["Cu", "4f", 0.4307, 0.1304, 0.2255], ["H", "2e", 0.3064, 0.25, 0.0618], ["H", "2e", 0.6587, 0.25, 0.8643], ["H", "4f", 0.1309, 0.6536, 0.9242], ["H", "4f", 0.1501, 0.0968, 0.5452], ["C", "2e", 0.118, 0.25, 0.5342], ["C", "2e", 0.5068, 0.25, 0.7717], ["C", "2e", 0.882, 0.25, 0.4107], ["C", "4f", 0.223, 0.1637, 0.5922], ["C", "4f", 0.4183, 0.1637, 0.7115], ["C", "4f", 0.4599, 0.572, 0.226], ["O", "2e", 0.4833, 0.25, 0.1365], ["O", "4f", -0.0161, 0.0981, 0.118], ["O", "4f", 0.2087, 0.6692, 0.6354], ["O", "4f", 0.3648, 0.5764, 0.1086], ["O", "4f", 0.4622, 0.0012, 0.293]], "relaxed_in": "r²SCAN+rVV10", "starting_structure": "a measured one from the Crystallography Open Database"}, "ground_state": {"method": "r²SCAN+rVV10", "program": "dft", "energy_above_hull_meV_per_atom": 160}, "notes_on_the_results": {"notes": ["The formula unit of a net moment is C3H2CuO3.", "By their coarse meshes of k-points, the list's energies can be several meV off.", "The magnetic order is undecided, since the lowest states are too close to rank with confidence. One of them has opposed spins and no net moment, and the values are for another.", "No state is clearly lower than this one, of those found from 28 collinear starts. The list's distances and energies, per Cu, are from rougher runs with fewer k-points, on the structure relaxed from parallel spins. With the full k-points, and relaxed only where that promised a gain, the best other state lies 0.2 meV per Cu lower. That is so slight that parallel spins are shown by convention. In the rougher runs, an opposed order at +2.1 meV per Cu has a gap in r²SCAN+rVV10 that is 0.14 eV wider than parallel spins'. The list leaves out further states, from +1.3 up."]}}